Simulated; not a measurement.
{"formula": "BaCa6O(PO4)4", "space_group": "R-3m", "property": "relaxed structure and formation energy", "method": {"name": "r²SCAN", "program": "dft", "known_error": "On oxides and halides in our tests, it missed measured formation enthalpies by 0.07 eV per atom and volumes by 1% on average. Its competing phases and elements may have used one too. Put on one zero, their energies agreed within 0.13 meV per atom in nine of ten, but about one magnetic run in fifty ended in another state."}, "notes": ["A learned potential took the relaxation's first steps, and DFT finished it. No distortion of lower symmetry was looked for, except any that an order of spins or orbitals brings, so the crystal may be unstable against one.", "The hull is built from a list of measured and predicted phases of these elements, in the same method. Most of those were relaxed by a learned potential and then loosely by DFT, which in a few left the potential's cell as it was.", "A label such as P1 counts that element's sites, in the structure's order.", "The formation energy is relative to bcc Ba, fcc Ca, black P (measured enthalpies usually start from red P or else from white P, which lies higher) and O₂ molecules.", "Our list of phases has no other structure of this formula, so none was compared.", "The gap in r²SCAN is typically 20 to 30% too narrow, by our tests."], "structure": {"cell": {"a": 7.095, "c": 25.053}, "sites": [["Ba", "3a", 0, 0, 0], ["Ca", "18h", 0.1553, 0.8447, 0.4361], ["P", "6c", 0, 0, 0.1334], ["P", "6c", 0, 0, 0.317], ["O", "3b", 0, 0, 0.5], ["O", "6c", 0, 0, 0.1951], ["O", "6c", 0, 0, 0.3792], ["O", "18h", 0.1173, 0.8827, 0.7048], ["O", "18h", 0.1187, 0.8813, 0.1146]], "relaxed_in": "r²SCAN", "before_relaxation": {"source": "a calculated one from the Open Quantum Materials Database", "space_group": "R-3m", "cell": {"a": 7.063, "c": 24.997}, "sites": [["Ba", "3a", 0, 0, 0], ["Ca", "18h", 0.1554, 0.8446, 0.436], ["P", "6c", 0, 0, 0.1331], ["P", "6c", 0, 0, 0.3171], ["O", "3b", 0, 0, 0.5], ["O", "6c", 0, 0, 0.1953], ["O", "6c", 0, 0, 0.3796], ["O", "18h", 0.1186, 0.8814, 0.7049], ["O", "18h", 0.1198, 0.8802, 0.1142]]}}, "values": {"formation_energy_eV_per_atom": -3.168, "energy_above_hull_meV_per_atom": 0, "cohesive_energy_eV_per_atom": 5.9, "band_gap_eV": 5.0, "gap_is_direct": true, "least_direct_gap_eV": 5.0, "density_g_per_cm3": 3.53, "volume_Å3_per_atom": 13.0, "magnetic_order": "none", "dimensions_of_bonding": 3, "is_polar": false, "nearest_neighbours_Å": {"P–O": 1.53, "Ca–O": 2.36, "Ba–O": 2.82}, "neighbours": {"Ba": "12 O (6 at 2.82 and 6 at 3.22 Å)", "Ca": "8 O (7 at 2.36 to 2.52 and 1 at 2.99 Å)", "P1 and P2": "4 O at 1.53 to 1.56 Å", "O1": "6 Ca at 2.49 Å", "O2 and O3": "1 P at 1.55 to 1.56 Å and 3 Ca at 2.36 to 2.38 Å", "O4": "1 P at 1.54 Å, 2 Ca at 2.52 Å and 1 Ba at 2.82 Å", "O5": "1 P at 1.53 Å, 3 Ca (2 at 2.38 and 1 at 2.99 Å) and 1 Ba at 3.22 Å"}, "shortest_distances_of_other_pairs_Å": {"Ca–P": 3.08, "Ca–Ca": 3.31, "Ba–P": 3.34}, "lowest_mixture_of_other_formulas": [{"formula": "Ca3(PO4)2", "space_group": "R3", "share_of_atoms": 0.774, "formation_energy_eV_per_atom": -3.138, "structure_is_from": "the Materials Project"}, {"formula": "Ba3(PO4)2", "space_group": "R-3m", "share_of_atoms": 0.155, "formation_energy_eV_per_atom": -3.151, "structure_is_from": "the Materials Project"}, {"formula": "CaO", "space_group": "Fm-3m", "share_of_atoms": 0.071, "formation_energy_eV_per_atom": -3.219, "structure_is_from": "the Materials Project"}], "energy_above_that_mixture_meV_per_atom": -22}, "measured": ["Measured at 294 K, in space group C2/m: a = 12.303 Å, b = 7.105 Å, c = 9.315 Å and β = 116.11° (Komuro et al., Journal of Materials Chemistry C, 2014; COD 7233777). The relaxed volume is 0.4% smaller. The relaxed crystal is more symmetric than the measured one: its atoms are displaced by up to 0.21 Å.", "Measured on BaCa6P4O17 (C2/m): volume 13.06 Å³/atom (294 K, diffraction)."], "notes_on_the_results": {"notes": ["Through its 12 O, Ba shares faces with 2 P, edges with 12 Ca, and corners with 6 Ca and 6 P. Through its 8 O, Ca shares faces with 4 Ca, edges with 2 Ba, 2 Ca and 2 P, and corners with 1 Ba, 1 Ca and 3 P. Through its 4 O, P1 shares a face with 1 Ba, edges with 3 Ca, and corners with 6 Ca. Through its 4 O, P2 shares edges with 3 Ca, and corners with 3 Ba and 3 Ca.", "The relaxed crystal is itself among the listed phases, and the Materials Project or the COD lists a sample in its space group.", "No moments survive from a start with parallel spins.", "The band gap is direct, at Γ. The valence bands are as high at the zone-boundary point k = (0, 0.5, 1), to within 0.01 eV. Here k is in the reciprocal axes of the conventional cell."]}, "run_times": {"relaxation_and_ground_state": ["The learned potential PET-MAD, first guess at the structure, which DFT may not use (28 atoms): 15 s on 4 vCPUs (AMD EPYC).", "r²SCAN single point (28 atoms, 25 k-points, spin-polarised): 13 s on 4 vCPUs (AMD EPYC).", "r²SCAN single point (28 atoms, 128 k-points): 10 s on 16 vCPUs (AMD EPYC).", "r²SCAN relaxation (28 atoms, 25 k-points, 4 steps): 10 s on 16 vCPUs (Intel Xeon).", "r²SCAN single point with band energies (28 atoms, 25 k-points, bands at 39 k-points): 11 s on 16 vCPUs (AMD EPYC).", "r²SCAN single point with band energies (28 atoms, 25 k-points, bands at 14 k-points): 18 s on 4 vCPUs (AMD EPYC).", "Together these used 11 vCPU-minutes."]}}